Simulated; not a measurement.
{"formula": "Na2GeO2(OH)2·5H2O", "space_group": "P2_1", "property": "band gap", "method": {"name": "HSE06, without phonons or spin–orbit coupling, but for the values that name the coupling", "program": "dft"}, "notes": ["Coordinates of k are in the reciprocal axes of the conventional cell."], "structure": {"cell": {"a": 6.306, "b": 5.918, "c": 11.297, "beta": 101.85}, "sites": [["Na", "2a", 0.0654, 0, 0.1162], ["Na", "2a", 0.4212, 0.0243, 0.3601], ["Ge", "2a", 0.2093, 0.0417, 0.6313], ["O", "2a", 0.0507, 0.8841, 0.918], ["O", "2a", 0.0497, 0.0781, 0.3173], ["O", "2a", 0.0699, 0.5061, 0.396], ["O", "2a", 0.2544, 0.6802, 0.2213], ["O", "2a", 0.2686, 0.3218, 0.5921], ["O", "2a", 0.2988, 0.3583, 0.9212], ["O", "2a", 0.3296, 0.8428, 0.5435], ["O", "2a", 0.3451, 0.0129, 0.7797], ["O", "2a", 0.4278, 0.1508, 0.1545], ["H", "2a", 0.0495, 0.2388, 0.3418], ["H", "2a", 0.0693, 0.5035, 0.6551], ["H", "2a", 0.0667, 0.4825, 0.1226], ["H", "2a", 0.165, 0.9135, 0.8723], ["H", "2a", 0.1865, 0.3787, 0.511], ["H", "2a", 0.2, 0.611, 0.2893], ["H", "2a", 0.2208, 0.7468, 0.492], ["H", "2a", 0.3157, 0.2286, 0.8674], ["H", "2a", 0.3392, 0.2959, 1.0029], ["H", "2a", 0.3981, 0.6138, 0.2202], ["H", "2a", 0.4751, 0.5443, 0.876], ["H", "2a", 0.4796, 0.7865, 0.8182]], "relaxed_in": "r²SCAN+rVV10", "starting_structure": "a guess, made by putting other elements into another crystal's structure, and relaxing or resizing it with learned potentials"}, "values": {"band_gap_eV": 6.11, "gap_type": "indirect", "valence_top_at": "zone-boundary point k = (0.5, 0, 0)", "conduction_bottom_at": "Γ", "least_direct_gap_eV": 6.23, "least_direct_gap_at": "Γ", "band_gap_with_spin_orbit_eV": 6.11}, "ground_state": {"method": "r²SCAN+rVV10", "program": "dft", "energy_above_hull_meV_per_atom": 0, "band_gap_eV": 4.85, "magnetic_order": "none"}, "notes_on_the_results": {"notes": ["Spin–orbit coupling doesn't change the gap in r²SCAN on this structure, and so is taken not to change HSE06's."], "on_the_method": {"known_error": "In our tests on 19 crystals other than halides to which it gave over 6 eV, HSE06 missed the measured gap, mostly an edge of absorption, by 0.65 eV on average, and was usually too narrow."}}, "run_times": {"this_property": ["HSE06 single point with band energies (48 atoms, 12 k-points, bands at 6 k-points): 46 s on 16 vCPUs (Intel Xeon).", "r²SCAN single point (48 atoms, 24 k-points): 28 s on 4 vCPUs (Intel Xeon).", "r²SCAN single point (48 atoms, 96 k-points): 33 s on 16 vCPUs (Intel Xeon).", "r²SCAN single point with band energies, 2 runs (48 atoms, 24 k-points): 16 s (bands at 20 k-points) and 44 s (bands at 72 k-points) on 16 vCPUs (Intel Xeon).", "r²SCAN+SOC single point with band energies (48 atoms, 24 k-points, with a search for the band edges over many further k-points): 2.6 min on 16 vCPUs (Intel Xeon).", "Together these used 81 vCPU-minutes.", "Of these, the runs added for a study of the band edges with spin–orbit coupling (methods run: r²SCAN, r²SCAN+SOC) used 69 vCPU-minutes.", "A calculation may also rest on runs that weren't added for it."]}}